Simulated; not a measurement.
{"formula": "LaRh2Ga5", "space_group": "Immm", "property": "plasma frequency and Fermi velocity", "method": {"name": "r²SCAN", "program": "The DFT code and BoltzTraP2 26.3.1", "known_error": "In our tests on 28 metals, its plasma frequencies missed the measured ones by 13% in the median and were mostly too high, most of all in the magnets Fe and FeSn, at 1.7 and 2.6 times the measured."}, "notes": ["BoltzTraP2 interpolated the bands from 244 irreducible k-points. The sums over the Fermi surface are at 300 K, without spin–orbit coupling. The plasma frequency is Drude's, unscreened. All electrons are taken to have one mean free path λ, which isn't calculated. Correlations that make electrons heavier are left out."], "values": {"plasma_frequency_eV": 4.72, "rms_fermi_velocity_1e5_m_per_s": 6.31, "resistivity_times_mean_free_path_1e-16_ohm_m2": 14.6, "lowest_plasma_frequency_eV": 3.83, "highest_plasma_frequency_eV": 5.26, "resistivity_times_mean_free_path_along_best_axis_1e-16_ohm_m2": 12.1, "resistivity_times_mean_free_path_along_worst_axis_1e-16_ohm_m2": 20.6}, "structure": {"cell": {"a": 4.105, "b": 7.037, "c": 10.081}, "sites": [["La", "2a", 0, 0, 0], ["Rh", "4j", 0.5, 0, 0.2659], ["Ga", "2d", 0.5, 0, 0.5], ["Ga", "8l", 0, 0.1928, 0.3491]], "relaxed_in": "r²SCAN", "starting_structure": "a calculated one from the Alexandria database"}, "ground_state": {"method": "r²SCAN", "program": "dft", "energy_above_hull_meV_per_atom": 44, "magnetic_order": "none"}, "notes_on_the_results": {"notes": ["The plasma frequency is 5.26 eV along a, 4.95 along c and 3.83 along b, with a root mean square of 4.72. On their own k-mesh, these sums have 0.39 states per eV and atom at the Fermi level.", "The resistivity times λ is 12.1 × 10⁻¹⁶ Ω m² along a, 13.5 along c and 20.6 along b, with a harmonic mean of 14.6."]}, "run_times": {"this_property": ["r²SCAN single point with band energies (8 atoms, 288 k-points, bands at 98 k-points): 13 s on 4 vCPUs (AMD EPYC).", "r²SCAN single point with band energies, 2 runs (8 atoms, 288 k-points): 9 s (bands at 244 k-points) and 10 s (bands at 320 k-points) on 16 vCPUs.", "BoltzTraP2, band interpolation and Boltzmann transport, 2 runs (8 atoms, 5 bands): 7 s (98 irreducible k-points) and 7 s (244 irreducible k-points) on 4 vCPUs (AMD EPYC).", "Together these used 6.9 vCPU-minutes."]}}